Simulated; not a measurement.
{"material": "amorphous SiO₂/largely crystalline HfO₂ with an oxide layer of 75% Nd and 25% Mo", "family": "dipole layers between amorphous silica and largely crystalline hafnia", "design": {"dopant": "Nd", "codopant": "Mo", "share": 25}, "added_cations_1e14_per_cm2": {"Mo": 1.81, "Nd": 5.44}, "method": "Learned potentials made this structure. NEP89 quenched the two films, and PET-MAD relaxed them, and then, with every mass set to 25 u, melted the middle of the stack at 5000 K, held it at 3200 K for 4.5 ps, cooled it to 1400 K in 9 ps and then to 100 K, and relaxed it. r²SCAN in our DFT code at 500 eV (PAW, Γ point, dipole correction) then relaxed it for up to 12 steps, towards 0.12 eV/Å. Atoms tagged 0 stayed where the potentials put them, and those tagged 2 moved as one body. The undoped stacks' and crystalline oxides' values were calculated beforehand in our DFT code, with the same PAW files. A threshold shift is the vacuum step of a blank, which is the same stack with a layer of HfO₂, less this stack's. The learned potential is poor for open 4f shells, so it melted La in place of Nd, and only the DFT relaxation tells the two apart. There Nd is trivalent, with its 4f electrons held in the core, so their levels are left out of the gap.", "check_against_measurements": "This method missed its check: for six elements, differences between mean shifts were 0.32 V off, where 0.25 was allowed and predicting no change gives 0.44. That supports a large change's direction, and not its size. The other quantities are unchecked. No measured shift was compared for Mo. No measured shift was compared for Nd.", "limits": "There is no silicon channel, gate metal or fixed charge, and the layer was put at the interface by hand. The potentials have no explicit long-range electrostatics. PET-MAD's energies favour large dipoles more than r²SCAN's do, so it probably exaggerates differences between layers. The slab's free faces can set its gap. The melt's height is fixed by an assumed volume for each oxide, which the added thickness mostly repeats.", "note": "This is one small glass. Its step scatters from glass to glass by 0.6 to 1.2 V, depending on the layer, so only the mean of many is a prediction. A state's shares are as our DFT code divides it among the atoms, and another division would give other shares.", "caution": "Some of these results are doubtful; see the notes after them.", "zero_of_the_shifts": "The blank only adds HfO₂ to HfO₂, which should shift nothing, yet its vacuum step lies 0.26 ± 0.05 V from that of the stack with no layer, for an unknown cause. So the zero of these shifts is unsure by about that much, and those from the blank were mostly more negative than the measured ones.", "threshold_shift_of_all_cells_V": {"mean": -0.444, "standard_error": 0.076, "cells": 126, "mean_from_the_stack_with_no_layer": -0.181}, "r2SCAN": {"vacuum_step_hafnia_less_silica_eV": -1.629, "slab_gap_eV": 2.265, "highest_filled_state_shares": {"O": 0.94, "Si": 0.02, "Hf": 0.0, "Nd": 0.03, "Mo": 0.0}, "lowest_empty_state_shares": {"O": 0.38, "Si": 0.01, "Hf": 0.02, "Nd": 0.01, "Mo": 0.58}, "threshold_shift_V": -0.277, "largest_force_left_eV_per_angstrom": 0.093, "dopants": {"Mo": {"effective_coordination_number": 4.39, "oxygen_bond_angstrom": 1.824, "share_of_its_oxygens_on_Si": 0.1, "share_of_its_oxygens_on_Hf": 0.5}, "Nd": {"effective_coordination_number": 5.16, "oxygen_bond_angstrom": 2.376, "share_of_its_oxygens_on_Si": 0.38, "share_of_its_oxygens_on_Hf": 0.5}}, "Si_O_Si_bridges": 42, "oxygens_on_one_Si": 12, "O_O_bonds": 0}, "structure_from_the_learned_potentials": {"cell_angstrom": [10.5, 10.5, 30.0], "elements": "O O O O O Si O Si O O O O Si O Si O Si O Si O O O O Si O Si Si Si O Si O O O Si O Si Si O Si Si O O Si O O Si O Si O O O O O O O Si Si O O O O Si O O O O O O Si O O Si O Hf O O O O Hf Hf O O Hf O O Hf O O Hf O Hf O O O O O Hf O Hf O O O O O O O Hf O O O Hf Hf Hf O O Hf O Hf Hf O O O Hf Hf Hf O O O O O O Hf Hf Hf O O Hf O O O O O O Hf O Nd O O O O O Nd Nd Nd O O Nd O Mo Mo O O O O O O Nd", "tags": "00010111010101100110000000010110111000000010110111001100010111111011110112222121121122112121222212112222122121122112121222111122211211121111121211111111111111111111111", "positions_angstrom": [[1.98, 3.914, 8.072], [7.871, 2.614, 8.189], [5.545, 5.747, 6.693], [4.642, 7.645, 10.168], [4.013, 0.08, 6.113], [2.158, 1.556, 12.122], [7.422, 4.347, 9.714], [0.848, 4.35, 11.797], [9.98, 6.447, 5.312], [10.25, 9.606, 15.892], [4.756, 4.007, 8.461], [3.789, 1.395, 12.109], [0.583, 4.335, 8.801], [6.716, 9.192, 10.406], [3.801, 8.319, 11.397], [0.914, 9.46, 9.051], [7.845, 2.907, 6.574], [1.898, 3.174, 12.19], [2.096, 10.426, 9.653], [8.814, 4.104, 6.053], [8.344, 1.584, 5.739], [6.611, 7.559, 8.37], [1.002, 4.284, 5.658], [5.262, 9.753, 6.729], [1.362, 9.98, 6.537], [8.335, 0.04, 6.261], [10.143, 5.045, 6.152], [8.959, 6.688, 19.668], [5.351, 8.254, 6.106], [5.565, 4.596, 12.817], [1.722, 0.652, 13.396], [2.798, 0.661, 8.365], [10.027, 0.93, 12.114], [6.399, 9.588, 11.936], [5.704, 2.954, 12.957], [9.176, 7.733, 5.95], [5.084, 4.227, 6.892], [10.095, 8.07, 7.247], [2.203, 3.553, 6.483], [0.196, 9.522, 7.602], [6.27, 3.27, 6.324], [4.989, 9.603, 8.316], [5.276, 1.871, 11.815], [9.394, 0.018, 7.516], [8.298, 2.193, 10.769], [5.792, 4.0, 9.84], [2.123, 1.965, 6.178], [1.831, 6.858, 13.417], [7.452, 9.16, 13.084], [8.382, 2.257, 13.556], [6.756, 10.362, 6.6], [8.835, 9.25, 5.332], [2.953, 7.331, 12.32], [4.932, 9.003, 12.381], [10.26, 2.956, 8.974], [2.582, 0.539, 6.766], [6.294, 7.138, 6.823], [2.952, 9.452, 10.629], [7.734, 7.048, 6.142], [2.25, 6.337, 14.906], [9.879, 3.72, 11.999], [9.159, 2.256, 12.158], [4.311, 4.996, 13.698], [1.026, 5.63, 12.739], [1.659, 1.111, 10.638], [10.331, 5.324, 7.754], [5.481, 2.48, 10.344], [0.926, 4.928, 10.263], [8.587, 3.105, 9.493], [6.303, 0.678, 12.091], [3.7, 4.014, 6.075], [5.719, 8.514, 9.308], [5.211, 2.361, 20.977], [1.759, 7.445, 23.161], [5.257, 0.762, 24.688], [0.009, 1.075, 22.862], [5.256, 3.569, 24.626], [2.01, 4.828, 20.545], [8.76, 2.195, 23.156], [3.292, 6.415, 20.547], [1.481, 3.08, 15.41], [1.757, 0.762, 24.684], [3.523, 3.388, 20.516], [0.322, 2.696, 18.838], [5.261, 8.822, 24.634], [5.26, 7.446, 23.165], [4.272, 1.626, 15.833], [1.608, 7.473, 21.102], [3.51, 10.111, 24.26], [10.059, 7.61, 18.864], [0.011, 10.113, 24.258], [7.412, 0.328, 15.537], [3.509, 1.076, 22.868], [8.76, 6.01, 24.686], [5.254, 6.008, 24.688], [7.013, 8.854, 22.683], [1.682, 1.035, 19.186], [0.009, 6.328, 22.866], [6.165, 5.031, 18.375], [5.016, 7.604, 21.07], [1.758, 6.009, 24.682], [3.509, 6.329, 22.866], [1.755, 3.569, 24.621], [7.008, 6.33, 22.873], [5.581, 8.799, 18.798], [3.502, 3.599, 22.671], [0.006, 4.858, 24.25], [1.347, 1.273, 17.15], [0.009, 8.849, 22.68], [4.593, 5.018, 19.809], [0.006, 3.651, 20.569], [3.505, 4.859, 24.252], [5.258, 2.194, 23.159], [0.102, 10.277, 19.071], [6.577, 1.236, 18.265], [7.01, 10.112, 24.264], [7.43, 6.674, 19.132], [1.758, 2.194, 23.152], [6.835, 8.796, 20.389], [1.762, 8.82, 24.63], [8.758, 3.57, 24.625], [0.004, 3.6, 22.668], [4.228, 8.118, 17.427], [6.471, 9.182, 14.981], [0.263, 8.873, 20.498], [8.037, 10.268, 19.886], [7.007, 3.603, 22.673], [7.009, 1.08, 22.874], [8.761, 8.821, 24.638], [9.54, 5.269, 20.089], [5.34, 3.603, 17.163], [7.007, 4.86, 24.257], [7.046, 1.769, 20.199], [3.906, 9.444, 20.386], [8.901, 2.364, 20.984], [8.764, 0.763, 24.685], [4.715, 1.692, 17.706], [1.749, 2.271, 20.969], [6.02, 7.209, 14.392], [9.275, 2.454, 16.44], [1.976, 10.067, 20.682], [3.518, 8.852, 22.678], [3.544, 0.128, 18.663], [8.76, 7.448, 23.166], [2.367, 8.534, 16.734], [7.072, 2.627, 15.207], [9.06, 6.587, 14.536], [3.195, 2.65, 18.708], [4.752, 9.38, 15.899], [8.811, 7.744, 20.984], [7.059, 3.593, 19.319], [8.786, 10.432, 17.493], [0.498, 7.404, 16.293], [3.495, 4.555, 15.697], [7.399, 5.221, 16.495], [0.518, 4.745, 17.155], [2.514, 0.053, 15.454], [4.719, 6.237, 17.177], [7.434, 6.322, 15.065], [0.43, 3.004, 16.834], [3.179, 7.815, 19.185], [5.427, 4.907, 11.207], [7.603, 8.044, 16.139], [6.933, 4.956, 13.736], [0.9, 8.128, 13.788], [5.589, 10.331, 20.884], [9.851, 9.842, 13.586]]}, "structure_after_r2SCAN": {"cell_angstrom": [10.5, 10.5, 30.0], "elements": "O O O O O Si O Si O O O O Si O Si O Si O Si O O O O Si O Si Si Si O Si O O O Si O Si Si O Si Si O O Si O O Si O Si O O O O O O O Si Si O O O O Si O O O O O O Si O O Si O Hf O O O O Hf Hf O O Hf O O Hf O O Hf O Hf O O O O O Hf O Hf O O O O O O O Hf O O O Hf Hf Hf O O Hf O Hf Hf O O O Hf Hf Hf O O O O O O Hf Hf Hf O O Hf O O O O O O Hf O Nd O O O O O Nd Nd Nd O O Nd O Mo Mo O O O O O O Nd", "tags": "00010111010101100110000000010110111000000010110111001100010111111011110112222121121122112121222212112222122121122112121222111122211211121111121211111111111111111111111", "positions_angstrom": [[1.98, 3.914, 8.072], [7.871, 2.614, 8.189], [5.545, 5.747, 6.693], [4.707, 7.704, 10.222], [4.013, 0.08, 6.113], [2.107, 1.614, 12.056], [7.421, 4.434, 9.614], [0.845, 4.443, 11.784], [9.98, 6.447, 5.312], [10.078, 9.838, 15.658], [4.756, 4.007, 8.461], [3.753, 1.475, 12.073], [0.583, 4.335, 8.801], [6.778, 9.303, 10.307], [3.869, 8.424, 11.423], [0.914, 9.46, 9.051], [7.845, 2.907, 6.574], [1.86, 3.227, 12.141], [2.101, 10.433, 9.641], [8.814, 4.104, 6.053], [8.344, 1.584, 5.739], [6.611, 7.559, 8.37], [1.002, 4.284, 5.658], [5.262, 9.753, 6.729], [1.362, 9.98, 6.537], [8.335, 0.04, 6.261], [10.143, 5.045, 6.152], [8.763, 7.042, 19.358], [5.351, 8.254, 6.106], [5.538, 4.71, 12.766], [1.691, 0.666, 13.304], [2.798, 0.661, 8.365], [10.127, 1.18, 12.012], [6.487, 9.74, 11.822], [5.65, 3.062, 12.936], [9.176, 7.733, 5.95], [5.084, 4.227, 6.892], [10.095, 8.07, 7.247], [2.203, 3.553, 6.483], [0.196, 9.522, 7.602], [6.27, 3.27, 6.324], [4.989, 9.603, 8.316], [5.235, 1.969, 11.794], [9.394, 0.018, 7.516], [8.264, 2.362, 10.798], [5.804, 4.067, 9.808], [2.123, 1.965, 6.178], [1.824, 7.002, 13.383], [7.56, 9.331, 12.953], [8.38, 2.289, 13.537], [6.756, 10.362, 6.6], [8.835, 9.25, 5.332], [3.037, 7.494, 12.406], [5.037, 9.151, 12.338], [10.26, 2.956, 8.974], [2.582, 0.539, 6.766], [6.294, 7.138, 6.823], [2.976, 9.493, 10.625], [7.734, 7.048, 6.142], [2.16, 6.531, 14.906], [9.85, 3.909, 12.054], [9.161, 2.423, 12.162], [4.262, 5.125, 13.6], [1.133, 5.736, 12.667], [1.672, 1.155, 10.567], [10.331, 5.324, 7.754], [5.482, 2.562, 10.33], [0.915, 4.971, 10.237], [8.577, 3.172, 9.468], [6.306, 0.807, 12.03], [3.7, 4.014, 6.075], [5.749, 8.542, 9.298], [5.001, 2.691, 20.674], [1.558, 7.829, 22.851], [5.055, 1.146, 24.379], [-0.193, 1.46, 22.552], [5.054, 3.953, 24.316], [1.796, 5.18, 20.223], [8.558, 2.579, 22.846], [3.084, 6.76, 20.265], [1.252, 3.455, 15.161], [1.555, 1.146, 24.374], [3.337, 3.743, 20.209], [0.162, 3.057, 18.556], [5.059, 9.206, 24.325], [5.058, 7.83, 22.855], [4.077, 1.905, 15.648], [1.398, 7.85, 20.794], [3.308, 10.495, 23.95], [9.832, 7.977, 18.522], [-0.191, 10.497, 23.948], [7.106, 0.548, 15.397], [3.307, 1.461, 22.558], [8.558, 6.394, 24.376], [5.052, 6.393, 24.378], [6.811, 9.238, 22.373], [1.485, 1.397, 18.895], [-0.193, 6.713, 22.556], [6.001, 5.327, 18.136], [4.819, 7.966, 20.776], [1.556, 6.393, 24.372], [3.307, 6.713, 22.556], [1.554, 3.954, 24.311], [6.806, 6.714, 22.563], [5.372, 9.106, 18.466], [3.3, 3.983, 22.361], [-0.196, 5.242, 23.941], [1.193, 1.645, 16.874], [-0.193, 9.234, 22.37], [4.405, 5.368, 19.565], [-0.174, 4.023, 20.263], [3.303, 5.243, 23.942], [5.056, 2.579, 22.849], [-0.091, 10.655, 18.757], [6.464, 1.552, 17.997], [6.808, 10.496, 23.954], [7.213, 7.027, 18.877], [1.556, 2.578, 22.843], [6.632, 9.092, 20.054], [1.56, 9.204, 24.32], [8.556, 3.955, 24.315], [-0.198, 3.984, 22.358], [4.038, 8.327, 17.124], [6.312, 9.378, 14.733], [0.045, 9.254, 20.181], [7.89, 10.53, 19.587], [6.805, 3.987, 22.363], [6.807, 1.464, 22.565], [8.559, 9.206, 24.328], [9.346, 5.616, 19.741], [5.243, 3.875, 16.884], [6.805, 5.244, 23.947], [6.87, 2.06, 19.941], [3.705, 9.793, 20.077], [8.716, 2.704, 20.692], [8.562, 1.147, 24.376], [4.582, 1.993, 17.49], [1.562, 2.633, 20.676], [5.988, 7.371, 14.164], [9.056, 2.652, 16.273], [1.772, 10.423, 20.378], [3.316, 9.237, 22.369], [3.354, 0.49, 18.382], [8.558, 7.832, 22.856], [2.172, 8.813, 16.558], [6.962, 2.834, 15.084], [9.01, 6.799, 14.441], [3.044, 3.027, 18.395], [4.542, 9.543, 15.57], [8.64, 8.067, 20.685], [6.84, 3.896, 19.106], [8.578, 10.669, 17.203], [0.334, 7.64, 16.072], [3.377, 4.684, 15.541], [7.317, 5.491, 16.408], [0.184, 5.083, 16.882], [2.384, 0.286, 15.39], [4.512, 6.439, 16.937], [7.372, 6.538, 14.939], [0.195, 3.338, 16.57], [3.009, 8.145, 18.91], [5.452, 4.994, 11.155], [7.427, 8.292, 15.967], [6.895, 5.063, 13.684], [0.809, 8.232, 13.642], [5.416, 10.672, 20.532], [9.869, 9.991, 13.387]]}, "notes_on_the_results": {"known_limit": "Where our DFT code holds a lanthanide's 4f shell in the core, it uses pslibrary's PAW files with an added f projector. That projector was set by agreement with VASP, so a repeat in VASP isn't wholly independent. "}, "run_times": ["melt and quench of 2 cells with the learned potential PET-MAD, 64 runs (167 atoms): 3,159 to 6,174 s each on 4 vCPUs (AMD EPYC).", "r²SCAN relaxation in our DFT code, 128 runs (167 atoms): 173 to 892 s each on 16 vCPUs (AMD EPYC, Intel Xeon).", "HSE06 single point in our DFT code, 4 runs (167 atoms): 528 to 905 s each on 16 vCPUs (AMD EPYC)."]}